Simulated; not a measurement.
{"formula": "Sc5Rh3", "space_group": "Cmmm", "property": "Bader charges", "method": {"name": "r²SCAN, with Bader's analysis of the density", "program": "our DFT code", "known_error": "In our tests on over 100 crystals, our DFT code's and VASP's mean charges of an element differed by 0.01 e in the median, and by about 0.3 e at most, in perchlorates, where our DFT code's match a calculation with all the electrons."}, "notes": ["Sites are numbered by element in the order of the structure's list, and are given only where an element's atoms differ by 0.05 e or more.", "A Bader charge is not an oxidation state: in a salt it's usually smaller, and in an alloy it also counts how the atoms share the space.", "Our own script averages the atoms' charges, and gives any maximum of the density on a bond between two like atoms of a non-metal or metalloid to those atoms.", "Electrons between the atoms, as in an electride, count as an atom's unless the density has a maximum there."], "caution": "The crystal's structure or ground state is in some doubt; see the notes after the results.", "structure": {"cell": {"a": 6.826, "b": 9.342, "c": 4.527}, "sites": [["Sc", "2a", 0, 0, 0], ["Sc", "4e", 0.25, 0.25, 0], ["Sc", "4h", 0.2773, 0, 0.5], ["Rh", "2b", 0.5, 0, 0], ["Rh", "4j", 0, 0.2286, 0.5]], "relaxed_in": "r²SCAN", "starting_structure": "a calculated one from the Alexandria database"}, "values": {"mean_charges_e": {"Sc": 1.38, "Rh": -2.3}, "charges_of_unlike_sites_e": {"Sc1": 1.15, "Sc2": 1.43, "Sc3": 1.45, "Rh1": -2.49, "Rh2": -2.21}, "mean_basin_volumes_Å3": {"Sc": 11.6, "Rh": 28.8}}, "ground_state": {"method": "r²SCAN", "program": "our DFT code", "energy_above_hull_meV_per_atom": 103, "magnetic_order": "none"}, "notes_on_the_results": {"notes": ["The remaining notes are on the crystal's structure and ground state.", "Another structure of this formula, one built by analogy with a form of Lu₅Rh₃, in space group P6_3/mcm, lies 60 meV per atom below the crystal."]}, "run_times": {"this_property": ["Our DFT code, r²SCAN single point with Bader charges (8 atoms, 648 k-points): 43 s on 4 vCPUs (Intel Xeon)."]}}